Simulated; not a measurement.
{"formula": "NaInGa2Br8", "space_group": "P-3", "property": "refractive index and optical absorption", "method": {"name": "r²SCAN+rVV10 by independent particles, moved to HSE06's gap, without excitons, local fields, phonons or spin–orbit coupling", "program": "dft", "known_error": "In our tests on 54 crystals with direct gaps over 1.2 eV, it missed the refractive index measured below the gap by 3% on average, while Abbe numbers were about a quarter too high, and absorption near the edge was often only half the measured."}, "notes": ["The onsets rest on HSE06's gap, which is too narrow in such halides, and leave out excitons, which lower a real edge and so take back part of that error. In our tests on five, that gap lay from 1.5 eV under the measured edge of absorption to 0.3 above it.", "The remaining notes are on the crystal's structure and ground state.", "The gap of a halide in r²SCAN+rVV10 is typically 25 to 35% too narrow, by our tests."], "structure": {"cell": {"a": 6.656, "c": 9.758}, "sites": [["Na", "1a", 0, 0, 0], ["In", "1b", 0, 0, 0.5], ["Ga", "2d", "1/3", "2/3", 0.2598], ["Br", "2d", "1/3", "2/3", 0.4983], ["Br", "6g", -0.0051, 0.3361, 0.1867]], "relaxed_in": "r²SCAN+rVV10", "starting_structure": "a calculated one from the Alexandria database"}, "values": {"refractive_index_at_long_wavelengths": 1.9, "electronic_permittivity": 3.61, "refractive_index_at_589_nm": 1.95, "refractive_index_at_589_nm_by_polarisation": {"across c": 1.96, "along c": 1.94}, "birefringence_at_long_wavelengths": 0.02, "birefringence_at_589_nm": 0.024, "abbe_number": 24, "onset_of_direct_absorption_at_1_per_μm_eV": 5.04, "onset_above_band_gap_eV": 0.22, "onset_of_direct_absorption_at_10_per_μm_eV": 5.22, "direct_absorption_at_589_nm_per_μm": 0, "efficiency_of_an_ideal_solar_cell_0.5_μm_thick_by_direct_absorption_percent": 0.0}, "ground_state": {"method": "r²SCAN+rVV10", "program": "dft", "energy_above_hull_meV_per_atom": 11, "magnetic_order": "none"}, "notes_on_the_results": {"notes": ["Every transition is moved up by 0.74 eV, which makes the least direct gap 5.02 eV, as in HSE06. The band gap in HSE06 is 4.83 eV, and without phonons nothing is absorbed between the two.", "The transition across r²SCAN+rVV10's least direct gap, at Γ, is allowed: its Kane energy 2|p|²/m is 4.74 eV, as a mean over polarisations (7.1 across c and 0.00 along c). That is summed over the 4 transitions within about 0.03 eV of the lowest.", "Some polarisation reaches 1 per μm at 5.03 eV, and at 5.23 eV all of them do, a spread of 0.19 eV. By axis, it is first reached at 5.03 eV across c and 5.23 eV along c.", "Up to 12 eV, the mean ε₂, smoothed by 0.1 eV, has peaks of 6.2 at 6.0 eV, 6.1 at 8.4 eV and 4.2 at 10.7 eV."]}, "run_times": {"this_property": ["HSE06 single point with band energies (12 atoms, 18 k-points, bands at 5 k-points): 23 s on 16 vCPUs (Intel Xeon).", "r²SCAN+rVV10 single point with independent-particle optics (12 atoms, 48 k-points, 118 bands, k·p interpolation between the k-points): 64 s on 4 vCPUs (Intel Xeon).", "r²SCAN+rVV10 single point with independent-particle optics (12 atoms, 48 k-points, 1 k-point for the optics, 32 empty bands): 29 s on 4 vCPUs (Intel Xeon).", "Together these used 12 vCPU-minutes."]}}